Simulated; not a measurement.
{"formula": "RbCl", "space_group": "Fm-3m", "property": "the optical frequencies, with the atoms that move in each", "method": {"name": "lattice dynamics at Γ, starting from the crystal as relaxed in HSE06", "program": "our DFT code", "run_in": "HSE06", "as_run": ["Our DFT code calculated the vibrations at Γ by perturbation theory in HSE06, for the relaxed crystal."], "in_general": "The harmonic frequencies at the zone centre of the primitive cell are calculated in the ground state's own method and magnetic order, for a metal or an insulator. They leave out the longitudinal shift, anharmonicity and the rest of the zone, so they can't show that a crystal is stable. Against 15 or more crystals' measurements, r²SCAN's and HSE06's highest frequency was typically 2 or 3% off, more if soft. Our DFT code gives the force constants, or VASP the forces on displaced atoms, from which our own scripts take them. The scripts impose the crystal's symmetry and the acoustic sum rule, and find the modes."}, "notes": ["Our DFT code calculated the vibrations at Γ by perturbation theory in HSE06, for the relaxed crystal."], "structure": {"cell": {"a": 6.659}, "sites": [["Rb", "4a", 0, 0, 0], ["Cl", "4b", 0.5, 0.5, 0.5]], "relaxed_in": "HSE06", "starting_structure": "a measured one from the Crystallography Open Database"}, "values": {"lowest_optical_vibration_at_Γ_in_cm⁻¹": 106, "highest_vibration_at_Γ_without_the_longitudinal_shift_in_cm⁻¹": 106}, "notes_on_the_results": {"notes": ["Optical vibrations at Γ in cm⁻¹: 106 (×3). Its kinetic energy is 71% Cl and 29% Rb. In a polar crystal these are the transverse frequencies.", "Each element's frequency in cm⁻¹, if one of its atoms moved in every primitive cell, all in step, with the other atoms held, as a root mean square over sites and directions: Rb 58 and Cl 89. The root mean square of all the frequencies at Γ, with the three acoustic ones as zero, is 75 cm⁻¹."]}, "run_times": {"this_calculation": ["Our DFT code, HSE06 DFPT Γ-point phonons with their ground state (2 atoms, 5×5×5 k-mesh): 22 s on 16 vCPUs (Intel Xeon)."]}}